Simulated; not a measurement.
{"formula": "MnV2O6", "space_group": "C2/m", "property": "electric field gradients and quadrupole couplings", "method": {"name": "r²SCAN+U (U = 1.7 eV on Mn and 1 eV on V)", "program": "dft", "known_error": "In our tests on 74 crystals, none a known magnet or with a U, 83 quadrupole couplings lay typically 10% from the measured ones, but small ones can be far off, and in four salts with nearly degenerate d orbitals Fe's Mössbauer splittings were mostly 1.6 to 3 times too large."}, "notes": ["The gradients are for atoms at rest. Vzz is the tensor's principal value of largest size. A coupling is the size of eQVzz/h, for the isotope's tabulated quadrupole moment Q (Stone, IAEA, INDC(NDS)-0833, 2021). A site's number counts its element's sites in the structure's order.", "The gradients are those of the magnetic state, whose order, uneven filling of the orbitals or slight distortion can give a site a gradient or an asymmetry that the structure's symmetry forbids. Where it makes a site's atoms differ, the largest is given. An NQR line leaves out the hyperfine field of that order, which would split it.", "The remaining notes are on the crystal's structure and ground state.", "In our tests on oxides of divalent Mn or Ni, the gap in r²SCAN with a U was mostly too narrow, by up to 1.8 eV.", "r²SCAN+U can choose the wrong magnetic order, or give one to a crystal that really has none."], "caution": "Some of these results are doubtful; see the notes after them.", "values": {"sites": {"Mn": {"Vzz_1e21_V_per_m2": 5.09, "asymmetry": 0.99, "isotope": "55Mn", "quadrupole_coupling_size_MHz": 40.6, "highest_NQR_line_MHz": 10.8}, "V": {"Vzz_1e21_V_per_m2": -1.61, "asymmetry": 0.04, "Vzz_axis": "at 50° to its shortest bond (to O)", "isotope": "51V", "quadrupole_coupling_size_MHz": 2.03, "highest_NQR_line_MHz": 0.434}, "O1": {"Vzz_1e21_V_per_m2": -2.6, "asymmetry": 0.4, "isotope": "17O", "quadrupole_coupling_size_MHz": 1.61, "highest_NQR_line_MHz": 0.469}, "O2": {"Vzz_1e21_V_per_m2": -4.52, "asymmetry": 0.88, "isotope": "17O", "quadrupole_coupling_size_MHz": 2.8, "highest_NQR_line_MHz": 0.754}, "O3": {"Vzz_1e21_V_per_m2": -4.73, "asymmetry": 0.53, "isotope": "17O", "quadrupole_coupling_size_MHz": 2.93, "highest_NQR_line_MHz": 0.837}}}, "structure": {"cell": {"a": 9.741, "b": 3.544, "c": 6.939, "beta": 101.26}, "sites": [["Mn", "2a", 0, 0, 0], ["V", "4i", 0.2417, 0, 0.6833], ["O", "4i", 0.0914, 0, 0.7549], ["O", "4i", 0.2379, 0, 0.392], ["O", "4i", 0.3721, 0, 0.8828]], "relaxed_in": "r²SCAN+U (U = 1.7 eV on Mn and 1 eV on V)", "starting_structure": "a calculated one from the Materials Project"}, "ground_state": {"method": "r²SCAN+U", "program": "dft", "energy_above_hull_meV_per_atom": 0, "magnetic_order": "ferromagnetic", "kind_of_order_is_decided_in_this_method": false}, "notes_on_the_results": {"notes": ["By Löwdin's projections, V's d orbitals hold 3.20 electrons, and dxy + dx²−y² − (dxz + dyz)/2 − dz² is −0.16, with z along the axis of Vzz. These counts move charge from anions to cations, so they compare only between sites with like neighbours, and to about 0.03 electron. A positive imbalance makes Vzz more positive, but uneven p orbitals, which aren't counted, often outweigh it.", "Where the asymmetry is near 1, Vzz's sign and axis say little.", "The remaining notes are on the crystal's structure and ground state.", "The magnetic order is undecided, since the lowest states are too close to rank with confidence.", "The gap depends on the order: in r²SCAN+U and on the same k-points, another state, with opposed spins and no net moment, has a gap that is 0.11 eV wider."]}, "run_times": {"this_property": ["r²SCAN+U single point with electric field gradients (9 atoms, 384 k-points, spin-polarised): 16 s on 16 vCPUs (AMD EPYC).", "r²SCAN+U single point (9 atoms, 384 k-points, spin-polarised): 21 s on 16 vCPUs (AMD EPYC).", "Together these used 9.9 vCPU-minutes."]}}